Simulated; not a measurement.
{"formula": "PtAuF6", "space_group": "P-1", "property": "altermagnetism and spin splitting", "method": {"name": "r²SCAN", "program": "dft", "known_error": "Its classing of a given order agreed with a second analysis for all 137 antiferromagnets in our tests, so it is as sure as the calculated order and structure."}, "notes": ["In the calculated order, spins are opposed in all of the Au–Au pairs at 4.90 Å and in none at 5.06 Å. The real crystal's pattern can be another.", "The values leave out spin–orbit coupling.", "The remaining notes are on the crystal's structure and ground state.", "r²SCAN can choose the wrong magnetic order, or give one to a crystal that really has none."], "caution": "The crystal's structure or ground state is in some doubt; see the notes after the results.", "values": {"is_altermagnet": false, "largest_spin_moment_within_a_sphere_μB": 0.56}, "structure": {"cell": {"a": 4.901, "b": 5.062, "c": 5.364, "alpha": 92.19, "beta": 108.13, "gamma": 115.92}, "sites": [["Pt", "1a", 0, 0, 0], ["Au", "1g", 0, 0.5, 0.5], ["F", "2i", 0.1529, 0.7579, 0.2193], ["F", "2i", 0.1948, 0.9346, 0.7536], ["F", "2i", 0.3928, 0.3538, 0.2236]], "relaxed_in": "r²SCAN", "starting_structure": "a calculated one from the Open Quantum Materials Database"}, "ground_state": {"method": "r²SCAN", "program": "dft", "energy_above_hull_meV_per_atom": 8, "magnetic_order": "antiferromagnetic"}, "notes_on_the_results": {"notes": ["It isn't an altermagnet, since a translation takes one spin's atoms to the other's, which makes the two spins' bands the same at every k-point. None of the orders that were searched is one.", "The remaining notes are on the crystal's structure and ground state.", "The crystal's relaxation began in space group R-3 with 8 atoms in the primitive cell, and didn't keep that symmetry.", "The crystal lies 8 meV per atom above another structure of this formula, one built by analogy with a form of CuPtF₆, in space group P-1 too but with its atoms arranged differently.", "Without a U, the gap in r²SCAN of a compound with moments on an open d shell can be several times too narrow."]}}